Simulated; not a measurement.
{"formula": "Ag2Al2SnS6", "space_group": "C2/m", "property": "effective masses", "method": {"name": "r²SCAN without spin–orbit coupling or phonons, as the bare bands' conductivity masses, averaged over each edge's carriers at 300 K", "program": "The DFT code and BoltzTraP2 26.3.1", "known_error": "In our tests against HSE06 with spin–orbit coupling, r²SCAN's mean masses were 8% off for the electrons of 12 semiconductors and 13% off for the holes of nine, which were mostly too light."}, "notes": ["A carrier's mass is the harmonic mean over directions.", "The distance to the next band is the least at one k-point, among the states within 0.1 eV of the edge.", "Coordinates of k are in the reciprocal axes of the conventional cell.", "The remaining notes are on the crystal's structure and ground state.", "r²SCAN puts Cu's and Ag's filled d levels too high, so such a compound's gap is typically 0.6 to 1.1 eV too narrow, and can close."], "values": {"electron_mass_mₑ": 0.54, "electron_masses_by_direction_mₑ": {"along b": 0.41, "at 20° from [10−1]": 0.5, "at 10° from [101]": 0.89}, "electron_density_of_states_mass_mₑ": 0.78, "effective_density_of_conduction_states_at_300_K_per_cm3": 1.7e+19, "conduction_bottom_at": "zone-boundary point k = (0, 1, 0.5)", "distance_to_the_next_conduction_band_eV": 1.62, "hole_mass_mₑ": 0.7, "hole_masses_by_direction_mₑ": {"along b": 0.39, "at 8° from the normal to the bc plane": 0.91, "at 8° from c": 1.6}, "hole_density_of_states_mass_mₑ": 1.7, "effective_density_of_valence_states_at_300_K_per_cm3": 5.8e+19, "valence_top_at": "near k = (0.29, 0, 0.18)", "distance_to_the_next_valence_band_eV": 0.17}, "structure": {"cell": {"a": 6.224, "b": 10.714, "c": 7.359, "beta": 98.78}, "sites": [["Ag", "4g", 0, 0.1765, 0], ["Al", "4h", 0, 0.3422, 0.5], ["Sn", "2c", 0, 0, 0.5], ["S", "4i", 0.3753, 0, 0.6885], ["S", "8j", 0.1399, 0.1767, 0.3166]], "relaxed_in": "r²SCAN", "starting_structure": "a calculated one from the Alexandria database"}, "ground_state": {"method": "r²SCAN", "program": "dft", "energy_above_hull_meV_per_atom": 69, "magnetic_order": "none"}, "run_times": {"this_property": ["r²SCAN single point with band energies, 2 runs (11 atoms, 45 k-points): 7 s (bands at 1 k-point) and 12 s (bands at 72 k-points) on 4 vCPUs (AMD EPYC).", "r²SCAN single point with band energies, 4 runs (11 atoms, 45 k-points): from 12 s (bands at 258 k-points) to 19 s (bands at 320 k-points) on 16 vCPUs (AMD EPYC), summing to 61 s.", "BoltzTraP2, band interpolation and Boltzmann transport (11 atoms, 5 bands, 560 irreducible k-points): 11 s on 4 vCPUs (AMD EPYC).", "Together these used 18 vCPU-minutes."]}}